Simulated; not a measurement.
{"formula": "FeCoSi", "space_group": "P6_3/mmc", "property": "relaxed structure and formation energy", "method": {"name": "r²SCAN", "program": "dft", "known_error": "On magnetic metals in our tests, it missed measured formation enthalpies by 0.08 eV per atom and volumes by 2% on average. Its competing phases and elements may have used any of our builds. Put on one zero, their energies agreed within 0.13 meV per atom in nine of ten, but about one magnetic run in fifty ended in another state."}, "notes": ["A learned potential took the relaxation's first steps, and DFT finished it. No distortion of lower symmetry was looked for, except any that an order of spins or orbitals brings, so the crystal may be unstable against one.", "The hull is built from a list of measured and predicted phases of these elements, in the same method. Most of those were relaxed by a learned potential and then loosely by DFT, which in a few left the potential's cell as it was.", "In our tests the cohesive energies of 22 transition metals missed by 0.4 eV per atom on average, and a compound carries its elements' errors in proportion.", "The states at the Fermi level are averaged over about 0.1 eV.", "The formation energy is relative to ferromagnetic bcc Fe, ferromagnetic fcc Co (lower in r²SCAN than its usual form) and diamond Si.", "r²SCAN puts the magnetic metals Cr, Fe and Co too low in energy beside many of their compounds, so one that has been made can seem unstable, most of all where that element is among its competing phases. In our tests, the formation energies of CoSb, Co₂P, Zr₂Co, HfCo₂, FeGe, FeSi and Cr₃Si lay about 0.1 to 0.2 eV per atom above measured ones, but those of Pt's alloys with Cr or Fe (CrPt₃, FePt, FePt₃ and Fe₃Pt) lay about as far below.", "r²SCAN can give a metal moments that are too large, or that the real one lacks, and can choose the wrong order."], "structure": {"cell": {"a": 3.949, "c": 4.933}, "sites": [["Fe", "2a", 0, 0, 0], ["Co", "2c", "1/3", "2/3", 0.25], ["Si", "2d", "1/3", "2/3", 0.75]], "relaxed_in": "r²SCAN", "before_relaxation": {"source": "a calculated one from the Open Quantum Materials Database", "space_group": "P6_3/mmc", "cell": {"a": 3.937, "c": 4.896}, "sites": [["Fe", "2a", 0, 0, 0], ["Co", "2c", "1/3", "2/3", 0.25], ["Si", "2d", "1/3", "2/3", 0.75]]}}, "values": {"formation_energy_eV_per_atom": -0.246, "energy_above_hull_meV_per_atom": 142, "cohesive_energy_eV_per_atom": 4.93, "band_gap_eV": 0.0, "states_at_fermi_level_per_eV_per_atom": 0.63, "unenhanced_sommerfeld_coefficient_mJ_per_K2_per_mol_of_atoms": 1.49, "density_g_per_cm3": 7.12, "volume_Å3_per_atom": 11.1, "magnetic_order": "ferromagnetic", "kind_of_order_is_decided_in_this_method": true, "net_moment_μB_per_formula_unit": 3.27, "dimensions_of_bonding": 3, "is_polar": false, "nearest_neighbours_Å": {"Co–Si": 2.28, "Fe–Fe": 2.47}, "neighbours": {"Fe": "2 Fe at 2.47 Å, 6 Co at 2.59 Å and 6 Si at 2.59 Å", "Co": "5 Si (3 at 2.28 and 2 at 2.47 Å) and 6 Fe at 2.59 Å", "Si": "5 Co (3 at 2.28 and 2 at 2.47 Å) and 6 Fe at 2.59 Å"}, "shortest_distances_of_other_pairs_Å": {"Co–Co": 3.36, "Si–Si": 3.36}, "lowest_mixture_of_other_formulas": [{"formula": "Fe3Co3Si2", "space_group": "R3m", "share_of_atoms": 0.667, "formation_energy_eV_per_atom": -0.383, "structure_is_from": "the Materials Project"}, {"formula": "FeCoSi2", "space_group": "P2_1", "share_of_atoms": 0.333, "formation_energy_eV_per_atom": -0.397, "structure_is_from": "the Materials Project"}], "energy_above_that_mixture_meV_per_atom": 142}, "notes_on_the_results": {"notes": ["Another structure of this formula, one from the Materials Project in space group Pnma, lies 14 meV per atom below the crystal. That structure has a formation energy of −0.260 eV per atom and 11.1 Å³ per atom, and is listed with 12 atoms in its primitive cell. On its own mesh of k-points, that structure's gap is zero in r²SCAN. The Materials Project or the COD lists a sample in that space group."]}, "run_times": {"relaxation_and_ground_state": ["The learned potential PET-OMat, first guess at the structure, which DFT may not use (6 atoms): 7 s on 4 vCPUs (Intel Xeon).", "r²SCAN single point, 10 runs: from 9 s (6 atoms, 180 k-points, spin-polarised) to 52 s (12 atoms, 400 k-points, spin-polarised, light settings) on 4 vCPUs (Intel Xeon), summing to 4.4 min.", "r²SCAN single point, 6 runs (spin-polarised): from 11 s (12 atoms, 400 k-points, light settings) to 73 s (24 atoms, 480 k-points) on 16 vCPUs (Intel Xeon), summing to 2.9 min.", "r²SCAN relaxation, 5 runs (spin-polarised): from 10 s (6 atoms, 800 k-points, 5 steps) to 64 s (12 atoms, 280 k-points, 13 steps) on 16 vCPUs (Intel Xeon), summing to 2.7 min.", "r²SCAN single point (6 atoms, 800 k-points, spin-polarised, light settings): 54 s on 4 vCPUs (Intel Xeon).", "r²SCAN single point with band energies (6 atoms, 1,920 k-points, bands at 255 k-points, spin-polarised): 14 s on 16 vCPUs (Intel Xeon).", "Together these used 1.9 vCPU-hours."]}}